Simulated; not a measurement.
{"step": "Al(iPr-amd)(CH3)2* → Al(CH3)2* + iPr-amd*", "abbreviations": {"iPr-amd": "N,N'-diisopropylacetamidinate, C8H17N2"}, "face": "NiAl(110)", "about": "Part of a network of reactions for the thermal atomic layer deposition of NiAl on itself. The slab was cut from the crystal at rev-vdW-DF2's lattice (a = 2.881 Å), and is 6.2 Å thick, with its lowest 50% of atoms held and Al and Ni outermost. In rev-vdW-DF2 it had the lowest surface energy of 8 endings of 5 low-index faces that aren't polar, each in its smallest cell, at chemical potentials midway between those of the film's equilibria with its two neighbouring solids. In rev-vdW-DF2's tests of this slab with Cl, CO and an adatom, a finer k-mesh than the energies' moved an energy of adsorption by up to 0.02 eV (1.2%), a wider cell (where the site was the same) by 0.01 eV (1.1%), and more held layers by 0.04 eV (2.9%), where the percentages are of those energies' mean size.", "method": "Plane-wave PAW DFT in our DFT code. rev-vdW-DF2 made the structures and vibrations, from starts that learned potentials proposed, and r²SCAN+rVV10, optB88-vdW and RPBE are single points on those structures. optB88-vdW is close kin to rev-vdW-DF2, so their agreement shows little, and RPBE has no dispersion, so it binds large fragments too weakly. A star marks what is adsorbed. Each fragment is alone in its cell on a clean face, where a film that grows is crowded and rough. Energies are electronic, with no zero-point energy unless they say so. The slab is Al56Ni56, with its lowest 56 atoms held, in a cell of 1.64 nm² by 25 Å, with a dipole correction. Its k-mesh is 2×2 shifted for structures and 3×3 for energies, which are extrapolated from a Gaussian smearing of 0.2 eV. Each energy had a search for lower electronic states. rev-vdW-DF2's also tested for a magnet, and the other methods have spin only where it found one. Wavenumbers are with the slab held still, so by the reduced mass the stretch of a bond to one of its atoms is too low, by up to about half where that atom is much the lighter. Reactants and products are each at their lowest found, and apart, from runs that aren't among those timed here. Free molecules and solids were relaxed in rev-vdW-DF2 too, in cells and meshes of their own, and each method has one cutoff for them and the slab. Atoms count as bonded within 1.22 times the sum of their covalent radii plus 0.1 Å, and hollows of different stacking aren't told apart.", "search": "The learned potential PET-MAD began 32 scans, and refined the lowest, which it also tried at 24 other places. Another learned potential climbed from 32 copies of the lowest tops. DFT tried 3 of the lowest paths, and a lower one may exist. Moves between sites and conformers are taken to be faster than the step. One calculator jumped between all these structures, which is the likely cause of any warning on its trajectory's energy.", "known_errors": ["Against 15 barriers of small molecules on Ru, Rh, Ir and NiAl, derived from measurements (three are those of functionals that match molecular beams, one of them RPBE), the mean absolute error was 0.41 eV (46% of the mean size) in rev-vdW-DF2, 0.50 (55%) in r²SCAN+rVV10, 0.35 (39%) in optB88-vdW and 0.16 (18%) in RPBE. On average rev-vdW-DF2 put the 7 from the gas 0.56 eV (77%) too low, the 5 splittings on the surface 0.29 eV (31%) too low and the 3 recombinations 0.28 eV (22%) too high. In rev-vdW-DF2, 29 differences between them of over 0.2 eV (0.87 on average) were 58% off, and 86% had the right sign. So rev-vdW-DF2 missed our pass mark (0.2 eV and 25%, with differences under 50% off and 85% right in sign). RPBE met it. Trends between faces are barely tested. No measured case had a halogen, a precursor or a large ligand, or was on Mo or a silicide.", "In all 26 whole reactions that were checked against tabulated enthalpies (of metal halides, carbonyls and RuO₄), all four methods put the way from the gaseous precursor to the film too far uphill, by a mean 1.6 to 1.9 eV a molecule (47% to 57% of the mean size). Their spread doesn't show this error, and how it's shared among the steps is unknown.", "A random 162 steps were searched again on PET-MAD alone, about three times as hard and from another seed. In rev-vdW-DF2 its top was over 0.1 eV lower (about 14% of a typical barrier) in 24, and that much higher in 11. Only 10 of the lower ones were converged saddles that lead to the products, and those were at most 0.5 eV lower.", "As a test of the program alone, VASP made r²SCAN+rVV10 single points on the same structures for 1099 steps of smaller fragments without spin. Its barriers differed from our DFT code's by a mean 0.004 eV (0.6% of their mean size), and by at most 0.03."], "outcome": "The top is a saddle that was converged on DFT's forces, with a negative curvature along its mode. DFT relaxations from its two sides gave the structures before and after it. Those could stop at 0.05 eV/Å, so either may be a shelf and no true minimum.", "top_above_the_reactants_eV": {"r²SCAN+rVV10": 0.04, "optB88-vdW": 0.15, "RPBE": 1.03}, "top_above_the_free_molecule_eV": {"r²SCAN+rVV10": -0.83, "optB88-vdW": -0.87, "RPBE": 1.47, "signs": "differ, but only by RPBE's"}, "reaction_energy_eV": {"rev-vdW-DF2": -0.24, "r²SCAN+rVV10": -0.37, "optB88-vdW": -0.11, "RPBE": 0.45, "range": "0.82 eV, 280% of their mean size (0.26 eV without RPBE)", "signs": "differ, but only by RPBE's"}, "rates": {"about": "By transition-state theory, at kT/h over the highest in free energy of the top and the two sides, with no tunnelling, diffusion or count of equivalent paths. Where two fragments meet, a constant is per site, and is to be multiplied by both coverages. The adsorbate's atoms vibrate harmonically on a rigid slab, with imaginary modes and those under 50 cm⁻¹ raised to that, which understates the entropy of what is loosely bound.", "°C": [200, 300, 400], "forward": {"rev-vdW-DF2_zero_point_change_to_the_top_eV": 0.01, "rev-vdW-DF2_prefactor_over_the_top_at_300_°C_per_s": "2.7e+10", "log10_rate_constant_per_s": {"rev-vdW-DF2": [9.4, 9.6, 9.7], "r²SCAN+rVV10": [9.9, 10.0, 10.0], "optB88-vdW": [8.7, 9.0, 9.2], "RPBE": [-0.6, 1.3, 2.7], "range": [10.5, 8.7, 7.3], "range_without_RPBE": [1.2, 1.0, 0.8]}}, "backward": {"rev-vdW-DF2_zero_point_change_to_the_top_eV": 0.04, "rev-vdW-DF2_prefactor_over_the_top_at_300_°C_per_s": "7.9e+10", "log10_rate_constant_per_s": {"rev-vdW-DF2": [7.0, 7.6, 8.1], "r²SCAN+rVV10": [6.2, 7.0, 7.5], "optB88-vdW": [7.8, 8.3, 8.6], "RPBE": [4.4, 5.5, 6.3], "range": [3.4, 2.8, 2.3], "range_without_RPBE": [1.6, 1.3, 1.1]}}, "from_the_gas": {"about": "Of an ideal gas that is trapped at every collision, and then either leaves or takes this step, on 15 sites a nm².", "collisions_per_site_and_s_at_10_Pa": [5700.0, 5200.0, 4800.0], "log10_chance_per_collision": {"rev-vdW-DF2": [-0.6, -1.7, -2.6], "r²SCAN+rVV10": [-0.1, -0.9, -1.8], "optB88-vdW": [0.0, -0.6, -1.5], "RPBE": [-23.9, -21.1, -19.0], "range": [23.9, 20.5, 17.5], "range_without_RPBE": [0.6, 1.1, 1.1]}}}, "in_rev-vdW-DF2": {"apart": {"Al(iPr-amd)(CH3)2*": "no bond to the slab", "Al(CH3)2*": "Al to 2 Al and 2 Ni", "iPr-amd*": "N to 1 Al (×2)"}, "along_the_path": {"before": {"eV_against_the_top_on_the_structures_mesh": -0.12, "parting_Al1–N15_Å": 2.15, "bonded": "Al to 2 Al and 1 Ni; N to 1 Al (×2)"}, "top": {"eV_against_the_top_on_the_structures_mesh": 0.0, "parting_Al1–N15_Å": 2.84, "bonded": "Al to 2 Al and 1 Ni; N to 1 Al (×2)"}, "after": {"eV_against_the_top_on_the_structures_mesh": -0.1, "parting_Al1–N15_Å": 3.77, "bonded": "Al to 1 Al and 1 Ni; N to 1 Al (×2)"}}, "at_the_top": {"bonds_to_the_slab_Å": {"Al1–Ni(s)": [2.4], "Al1–Al(s)": [3.08, 3.14], "N15–Al(s)": [1.99], "N26–Al(s)": [2.0]}, "own_bonds_Å": {"Al1–C2": 1.98, "Al1–C6": 1.99, "C10–C14": 1.51, "C14–N15": 1.37, "N15–C16": 1.51, "C16–C18": 1.53, "C16–C22": 1.52, "C14–N26": 1.32, "N26–C27": 1.49, "C27–C29": 1.53, "C27–C33": 1.53}, "bader_charge_e": -0.4, "bader_charges_e": {"Al1": 2.04, "C2": -0.71, "C6": -0.69, "C10": 0.02, "C14": 1.0, "N15": -1.34, "C16": 0.28, "C18": 0.01, "C22": 0.02, "N26": -1.33, "C27": 0.31, "C29": 0.02, "C33": 0.02}, "work_function_eV": {"clean": 4.87, "with_it": 4.05}, "d_band_centre_of_the_bonded_atoms_when_clean_eV": -1.54, "largest_move_of_a_slab_atom_Å": 0.27, "wavenumbers_cm-1": "68i 38 56 62 71 83 90 111 117 135 145 147 153 165 170 177 191 195 211 218 224 233 249 280 285 316 342 380 400 415 432 478 543 557 567 583 591 638 644 706 717 757 792 868 893 896 906 931 933 982 1007 1012 1100 1112 1118 1124 1146 1152 1158 1160 1266 1274 1281 1339 1345 1349 1354 1367 1369 1381 1387 1390 1394 1402 1417 1422 1425 1429 1436 1439 1442 1453 1456 1458 1496 2611 2803 2899 2907 2929 2940 2940 2945 2965 2971 2989 2992 3003 3005 3007 3014 3016 3024 3025 3028 3040 3062 3092", "structure_Å": "Al1 0.00 0.00 2.20; C2 -1.71 -0.17 3.19; H3 -1.53 -0.38 4.26; H4 -2.22 0.81 3.15; H5 -2.42 -0.91 2.80; C6 1.30 1.02 3.32; H7 1.34 0.65 4.36; H8 2.32 1.10 2.91; H9 0.88 2.04 3.35; C10 -0.59 -3.26 4.40; H11 -0.45 -4.27 4.80; H12 -1.53 -2.87 4.80; H13 0.23 -2.62 4.76; C14 -0.63 -3.27 2.89; N15 0.46 -2.80 2.20; C16 1.83 -3.15 2.74; H17 2.43 -3.21 1.79; C18 1.93 -4.56 3.34; H19 1.67 -4.59 4.41; H20 2.97 -4.90 3.25; H21 1.30 -5.27 2.80; C22 2.54 -2.10 3.57; H23 3.56 -2.45 3.77; H24 2.06 -1.90 4.54; H25 2.62 -1.15 3.03; N26 -1.70 -3.70 2.24; C27 -2.93 -4.20 2.93; H28 -3.55 -4.54 2.08; C29 -2.70 -5.45 3.79; H30 -2.00 -6.13 3.29; H31 -2.34 -5.22 4.80; H32 -3.66 -5.97 3.90; C33 -3.81 -3.14 3.59; H34 -4.05 -2.34 2.88; H35 -4.76 -3.62 3.88; H36 -3.39 -2.69 4.50; Al(s) 0.52 -2.40 0.25; Al(s) -1.86 0.98 -0.05; Ni(s) 0.45 0.08 -0.15; Al(s) -1.83 -4.01 0.27"}}, "notes": ["Whatever has over nine atoms other than H is in a wider cell than the rest. Each energy is taken against its own cell's clean slab.", "In RPBE the reactant lies above the free molecule at this structure, so that method's rates here mean little.", "No barrier was sought between the gas and its adsorbed state."], "run_times": ["a search for a fragment's poses with the learned potential PET-MAD (148 atoms): 1,147 s on 16 vCPUs (AMD EPYC).", "a search for a step's saddles with the learned potential PET-MAD (148 atoms): 2,787 s on 16 vCPUs (Intel Xeon).", "rev-vdW-DF2 search for a saddle and its ends in our DFT code, with the learned potential PET-MAD choosing the steps (148 atoms): 1,310 s on 16 vCPUs (AMD EPYC).", "rev-vdW-DF2 relaxation of a slab in our DFT code (112 atoms): 39 s on 16 vCPUs (AMD EPYC).", "rev-vdW-DF2 single point on a slab in our DFT code, with a search for lower electronic states, 3 runs (112 to 148 atoms): 30 to 594 s each on 16 vCPUs (AMD EPYC, Intel Xeon).", "r²SCAN+rVV10 single point on a slab in our DFT code, with a search for lower electronic states, 2 runs (112 to 148 atoms): 181 to 306 s each on 16 vCPUs (AMD EPYC).", "optB88-vdW single point on a slab in our DFT code, with a search for lower electronic states, 2 runs (112 to 148 atoms): 49 to 230 s each on 16 vCPUs (AMD EPYC, Intel Xeon).", "RPBE single point on a slab in our DFT code, with a search for lower electronic states, 2 runs (112 to 148 atoms): 39 to 57 s each on 16 vCPUs (AMD EPYC).", "searches for saddles and their ends with a learned potential, and not DFT (148 atoms): 12 s on one shared H100.", "rev-vdW-DF2 force constants of an adsorbate by finite differences in our DFT code, 6 runs (148 atoms): 1,078 to 2,322 s each on 16 vCPUs (AMD EPYC, Intel Xeon)."]}